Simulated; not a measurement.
{"formula": "Bi6HfO8(PO4)2", "space_group": "C2", "property": "point defect", "of": {"defect": "interstitial Hf"}, "method": {"name": "DD-RSH-CAM supercell at one k-point, with the atoms held where r²SCAN left them after a search in PBEsol, and corrected for its size", "program": "VASP 6.6.1, with our DFT code for the band gap and the permittivities, and pydefect 0.10.1 for the correction"}, "notes": ["Charges from +5 to 0 were calculated, in a supercell of 75 atoms whose images lie 11.3 Å apart. There, at one mean-value k-point, away from Γ, VASP relaxed 15 defect structures with PBEsol, and then, with r²SCAN, the best at each charge that the defect held. A relaxation stops, often at its first step in the second functional, once it is predicted to gain under 4 meV more in the first or 8 meV in the second, and that gain is counted. One that runs out of steps may have up to 50 meV left. The size correction (after Kumagai and Oba) uses a static permittivity of 19 to 47 by axis.", "VASP then ran DD-RSH-CAM on six of the defect's structures and on the perfect cell, with the atoms held. Those are the states that were stable in r²SCAN or might become so, with any other spin that lay lowest in PBEsol but that neither of the two could hold, and the hybrid hasn't tested any other charge. The valence-band top is the perfect cell's highest level, moved by r²SCAN's step from its k-point to the true top, and the gap of 5.0 eV is DD-RSH-CAM's by our DFT code. These values leave out spin–orbit coupling, which narrows the ground state's gap by 0.35 eV. DD-RSH-CAM's share of exact exchange falls from 100% at short range to 22% at long range, which is the inverse of the crystal's electronic permittivity, and is half way between at 0.4 Å. Where a band edge is made of d levels whose shell isn't full, DD-RSH-CAM's gap can be far too wide: by 1 to 3 eV in the monoxides from MnO to NiO (Liu et al., 2020, J. Phys.: Condens. Matter 32, 015502). In our tests it is 0.7 eV too wide in TiO₂, whose shell is empty, and in LiCoO₂, whose cobalt has no moment, it is 6.5 eV where HSE06 gives 4.2.", "The remaining notes are on the crystal's structure and ground state.", "With spin–orbit coupling a gap in r²SCAN is usually too narrow, so it needn't be nearer the real one than the gap without."], "caution": "Some of these results are doubtful; see the notes after them.", "values": {"host_band_gap_eV": 4.97, "stable_charges": [5, 4, 2, 1, 0], "further_charges_may_be_stable": true, "transition_levels": [{"charges": "+5/+4", "above_valence_band_eV": 1.17, "below_conduction_band_eV": 3.8}, {"charges": "+4/+2", "above_valence_band_eV": 2.59, "below_conduction_band_eV": 2.38}, {"charges": "+2/+1", "above_valence_band_eV": 4.38, "below_conduction_band_eV": 0.6}, {"charges": "+1/0", "above_valence_band_eV": 4.5, "below_conduction_band_eV": 0.47}]}, "structure": {"cell": {"a": 15.581, "b": 5.458, "c": 11.429, "beta": 132.78}, "sites": [["Bi", "4c", 0.0089, 0, 0.3503], ["Bi", "4c", 0.1654, 0.4974, 0.6786], ["Bi", "4c", 0.1799, 0.5556, 0.0174], ["Hf", "2a", 0, 0.9827, 0], ["P", "4c", 0.1326, 0.4794, 0.2774], ["O", "2b", 0, 0.2493, 0.5], ["O", "2b", 0, 0.7638, 0.5], ["O", "4c", 0.0507, 0.6972, 0.166], ["O", "4c", 0.0683, 0.2427, 0.172], ["O", "4c", 0.1383, 0.4644, 0.4144], ["O", "4c", 0.1465, 0.7367, 0.8189], ["O", "4c", 0.1474, 0.2304, 0.8142], ["O", "4c", 0.1529, 0.9294, 0.058], ["O", "4c", 0.2486, 0.5017, 0.318]], "relaxed_in": "r²SCAN", "starting_structure": "a guess, made by putting other elements into another crystal's structure, and relaxing or resizing it with learned potentials"}, "ground_state": {"method": "r²SCAN", "program": "our DFT code", "energy_above_hull_meV_per_atom": 0, "magnetic_order": "none"}, "notes_on_the_results": {"notes": ["As the Fermi level rises through the gap, the defect's charge goes from +5 to +4, then +2, then +1, then 0. (+5/+4) lies 1.17 eV above the valence-band top and 3.80 eV below the conduction-band bottom. (+4/+2) lies 2.59 eV above the valence-band top and 2.38 eV below the conduction-band bottom. It takes more than one electron at once (negative U), and there the charge +3 lies 0.13 eV higher. (+2/+1) lies 4.38 eV above the valence-band top and 0.60 eV below the conduction-band bottom. (+1/0) lies 4.50 eV above the valence-band top and 0.47 eV below the conduction-band bottom. No negative state was found to be stable in the gap.", "Counting from the valence-band top, the study from r²SCAN's energies, in HSE06's gap of 4.1 eV, has (+5/+4) at 0.70 eV; (+4/+2) at 2.03 eV; (+2/+1) at 3.65 eV; (+1/0) at 4.05 eV. That puts (+5/+4) 3.42 eV, (+4/+2) 2.08 eV, (+2/+1) 0.46 eV and (+1/0) 0.06 eV below HSE06's conduction-band bottom.", "At a charge of +4, it has 5 O at 1.98 to 2.05 Å, and one Bi atom has moved 1.5 Å away from it. At a charge of +5, with one unpaired electron and 63% of the atoms' spin on two O, it has 5 O at 1.97 to 2.04 Å, and one Bi atom has moved 1.5 Å away from it. At a charge of +2, it has 4 O at 1.99 to 2.02 Å, and one Bi atom has moved 2.0 Å away from it. At a charge of +1, with one unpaired electron and 61% of the atoms' spin on one Bi, it has 4 O at 2.00 to 2.03 Å, and one Bi atom has moved 2.0 Å away from it. At a charge of 0, it has 5 O at 1.96 to 2.23 Å, and one Bi atom has moved 1.6 Å away from it.", "At a charge of +5, DD-RSH-CAM leaves a force of 1.0 eV/Å, net of any in the perfect cell, on an atom, so that state might gain up to some tenths of an eV by relaxing.", "At a charge of 0 at least one starting structure didn't settle, or rearranged the whole cell, and is left out. Where Hf has a partly filled d or f shell, its levels are less sure, since its structures and spins come from semilocal functionals, and a hybrid too can misplace such a shell. No run was made at a negative charge, since the search stops where PBEsol shows no level of the defect's own for more electrons, so such a state isn't ruled out. At a charge of +5 the correction for the cell's size is 1.9 eV. It takes the charge as a point, and hasn't been tested here at so high a charge, so what rests on that state is less sure than usual.", "Each charge's spin was chosen at a k-point that splits degenerate levels, and in PBEsol unless another came close there, so a higher one may be the true one. Only its likeliest places were calculated, so a lower one may have been missed. At a charge of +2 and +1 it has pushed one Bi so far that it may have taken that atom's site, and left that atom as the interstitial. The two may then cost less apart. Only the nearest neighbours are listed, so longer bonds may be left out.", "The charge +1 is stable by only 0.06 eV, which is within this method's error, so it may not be stable at all.", "The remaining notes are on the crystal's structure and ground state.", "Without spin–orbit coupling, a wide gap in r²SCAN of an oxide of Bi is typically within about 10% of the measured edge of absorption."], "on_the_method": {"known_error": "This sort of defect wasn't checked systematically, but donors' levels deeper than 0.1 eV were 0.4 eV from measured ones on average, and anion vacancies' 0.2 eV."}}, "run_times": {"this_property": ["Our DFT code, r²SCAN DFPT permittivity and Born charges with their ground state (25 atoms, 24 k-points, further k-points of its own for the field's response): 23 s on 16 vCPUs (AMD EPYC).", "Our DFT code, RPA@r²SCAN dielectric matrix at one q-point with its ground state (25 atoms, 3 k-points, 1,488 empty bands, 150 eV screening cutoff): 75 s on 16 vCPUs (AMD EPYC).", "Our DFT code, DD-RSH-CAM single point (25 atoms, 24 k-points): 2.0 min on 16 vCPUs (AMD EPYC).", "Our DFT code, DD-RSH-CAM's screened stand-in single point with band energies (25 atoms, 24 k-points, bands at 1 k-point): 3.0 min on 16 vCPUs (AMD EPYC).", "Our DFT code, r²SCAN single point (25 atoms, 24 k-points): 18 s on 4 vCPUs (AMD EPYC).", "Our DFT code, HSE06 single point with band energies (25 atoms, 24 k-points, bands at 1 k-point): 2.7 min on 16 vCPUs (AMD EPYC).", "Our DFT code, r²SCAN single point with band energies (25 atoms, 72 k-points, bands at 4 k-points): 15 s on 16 vCPUs (AMD EPYC).", "Our DFT code, r²SCAN DFPT Γ-point phonons, permittivity and Born charges with their ground state (25 atoms, 24 k-points, further k-points of its own for the field's response): 1.8 min on 16 vCPUs (AMD EPYC).", "Our DFT code, r²SCAN DFPT Γ-point phonons with their ground state (25 atoms, 120 k-points): 4.3 min on 16 vCPUs (AMD EPYC).", "pydefect, finite-size charge corrections, 23 runs: 2 to 3 s each on 4 vCPUs, summing to 56 s.", "Its runs, timed or not, include those on the perfect crystal, and the semilocal search for the defect's structures."]}}